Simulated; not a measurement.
{"formula": "AgAsSe2", "space_group": "P4mm", "property": "relaxed structure and formation energy", "method": {"name": "r²SCAN", "program": "dft", "known_error": "On compounds other than oxides and halides in our tests, it missed measured formation enthalpies by 0.06 eV per atom and volumes by 1.6% on average. Its competing phases and elements may have used any of our builds. Put on one zero, their energies agreed within 0.13 meV per atom in nine of ten, but about one magnetic run in fifty ended in another state."}, "notes": ["A learned potential took the relaxation's first steps, and DFT finished it. No distortion of lower symmetry was looked for, except any that an order of spins or orbitals brings, so the crystal may be unstable against one.", "The hull is built from a list of measured and predicted phases of these elements, in the same method. Most of those were relaxed by a learned potential and then loosely by DFT, which in a few left the potential's cell as it was.", "In our tests the cohesive energies of 22 transition metals missed by 0.4 eV per atom on average, and a compound carries its elements' errors in proportion.", "A label such as Se1 counts that element's sites, in the structure's order.", "The formation energy is relative to fcc Ag, black As (not its usual form) and trigonal Se.", "r²SCAN puts Cu's and Ag's filled d levels too high, so such a compound's gap is typically 0.6 to 1.1 eV too narrow, and can close."], "caution": "Some of these results are doubtful; see the notes after them.", "structure": {"cell": {"a": 3.843, "c": 6.132}, "sites": [["Ag", "1a", 0, 0, 0], ["As", "1b", 0.5, 0.5, 0.4937], ["Se", "1a", 0, 0, 0.5668], ["Se", "1b", 0.5, 0.5, 0.1118]], "relaxed_in": "r²SCAN", "before_relaxation": {"source": "a calculated one from the Alexandria database", "space_group": "P4mm", "cell": {"a": 3.86, "c": 6.254}, "sites": [["Ag", "1a", 0, 0, 0], ["As", "1b", 0.5, 0.5, 0.4947], ["Se", "1a", 0, 0, 0.5724], ["Se", "1b", 0.5, 0.5, 0.1152]]}}, "values": {"formation_energy_eV_per_atom": -0.109, "energy_above_hull_meV_per_atom": 43, "cohesive_energy_eV_per_atom": 2.81, "band_gap_eV": 0.0, "states_at_fermi_level_per_eV_per_atom": 0.04, "unenhanced_sommerfeld_coefficient_mJ_per_K2_per_mol_of_atoms": 0.09, "density_g_per_cm3": 6.25, "volume_Å3_per_atom": 22.64, "magnetic_order": "none", "dimensions_of_bonding": 3, "is_polar": true, "nearest_neighbours_Å": {"As–Se": 2.34, "Ag–Se": 2.66}, "neighbours": {"Ag": "6 Se (1 at 2.66, 4 at 2.80 and 1 at 3.48 Å) [AgSe₆ octahedron, uneven bonds, angles 76 to 104°]", "As": "5 Se (1 at 2.34 and 4 at 2.75 Å) [AsSe₅ square pyramid]", "Se1": "2 Ag at 2.66 and 3.48 Å and 4 As at 2.75 Å", "Se2": "1 As at 2.34 Å and 4 Ag at 2.80 Å"}, "shortest_distances_of_other_pairs_Å": {"Ag–Ag": 3.84}, "lowest_mixture_of_other_formulas": [{"formula": "Ag3AsSe3", "space_group": "Pnma", "share_of_atoms": 0.583, "formation_energy_eV_per_atom": -0.153}, {"formula": "As2Se3", "space_group": "P2_1/c", "share_of_atoms": 0.417, "formation_energy_eV_per_atom": -0.141, "structure_is_from": "the Materials Project"}], "energy_above_that_mixture_meV_per_atom": 39}, "measured": ["Measured on AgAsSe2 (rocksalt (B1), Fm-3m): band gap 0.9 eV.", "Measured on AgAsSe2 (phase not stated): formation enthalpy -54.4 kJ/mol (298 K, EMF).", "Measured on AgAsSe2 (R-3m): volume 22.54 Å³/atom (diffraction)."], "notes_on_the_results": {"notes": ["The states at the Fermi level are averaged over about 0.1 eV. Its bands overlap so little that this average may be what gives it most of them, so they and the Sommerfeld coefficient are only rough.", "Through its 6 Se, Ag shares edges with 4 Ag and 4 As, and corners with 6 Ag (Ag–Se–Ag 152 to 180°) and 4 As. Through its 5 Se, As shares edges with 4 Ag and 4 As, and corners with 4 Ag and 4 As (As–Se–As 161°).", "The crystal lies 43 meV per atom above another structure of this formula, one built by analogy with a form of AgAsS₂, in space group R-3. That structure has a formation energy of −0.152 eV per atom and 25.1 Å³ per atom, and is listed with 24 atoms in its primitive cell. On its own mesh of k-points, that structure's gap is 1.4 eV in r²SCAN.", "Another structure of this formula, a measured one (COD 1509200) in space group R-3m, lies 26 meV per atom above the crystal.", "No lower state came from starting with parallel spins.", "It has no gap, as the valence and conduction bands overlap, by at least 0.18 eV."]}, "run_times": {"relaxation_and_ground_state": ["The learned potential PET-MAD, first guess at the structure, which DFT may not use (4 atoms): 14 s on 4 vCPUs (AMD EPYC).", "r²SCAN single point, 5 runs (4 atoms): from 6 s (384 k-points, light settings) to 11 s (512 k-points) on 4 vCPUs (AMD EPYC), summing to 47 s.", "r²SCAN relaxation (4 atoms, 192 k-points, 5 steps): 8 s on 4 vCPUs (AMD EPYC).", "r²SCAN relaxation (4 atoms, 2,268 k-points, 6 steps): 16 s on 16 vCPUs (AMD EPYC).", "r²SCAN single point with band energies, 3 runs (4 atoms, 490 k-points): from 8 s (bands at 25 k-points) to 14 s (bands at 233 k-points) on 4 vCPUs (AMD EPYC), summing to 32 s.", "r²SCAN single point with band energies (4 atoms, 490 k-points, bands at 734 k-points): 9 s on 16 vCPUs (AMD EPYC).", "Together these used 13 vCPU-minutes."]}}